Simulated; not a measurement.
{"formula": "V3Ir", "space_group": "Pm-3n", "property": "sound speeds, the Debye temperature, and rough estimates of the thermal conductivity", "method": {"name": "Christoffel's equation for sound, starting from the crystal as relaxed in LDA", "program": "dft", "run_in": "LDA", "by_quantity": ["Debye temperature, longitudinal speed of sound, transverse speed of sound: LDA, from the elastic constants"], "in_general": "The elastic constants, from strained cells in the ground state's own method, give the speeds and the Debye temperature. Cahill's model gives the conductivity of a glass, and Slack's formula a rough one for the crystal, with no scattering calculated and the anharmonicity guessed from Poisson's ratio. In our test on 51 measured crystals, with r²SCAN's elastic constants, Slack's was typically off by a factor of 2.6, either way. The ground state's own program gives the stresses. Our own scripts fit the elastic constants to them, and apply the published formulas."}, "structure": {"cell": {"a": 4.691}, "sites": [["V", "6c", 0.25, 0, 0.5], ["Ir", "2a", 0, 0, 0]], "relaxed_in": "LDA", "starting_structure": "a measured one from the Crystallography Open Database"}, "values": {"longitudinal_sound_speed_of_a_polycrystal_in_km/s": 6.38, "shear_sound_speed_of_a_polycrystal_in_km/s": 3.45, "Debye_mean_of_the_sound_speeds_in_km/s": 3.84, "highest_sound_speed_in_any_direction_in_km/s": 6.72, "lowest_sound_speed_in_any_direction_in_km/s": 3.17, "acoustic_impedance_of_a_polycrystal_in_MRayl": 70.8, "Debye_temperature_from_the_elastic_constants_in_K": 487, "least_lattice_thermal_conductivity_at_300_K_by_Cahill's_model_in_W/(m_K)": 1.13, "lattice_thermal_conductivity_at_300_K_by_Slack's_formula_in_W/(m_K)": null}, "notes_on_the_results": {"notes": ["Sound, from the elastic constants by the DFT code's LDA: in a polycrystal 6.38 km/s lengthwise and 3.45 in shear, from a bulk modulus of 275 GPa, a shear modulus of 132 GPa and a density of 11.10 g/cm³. Its acoustic impedance is 70.8 MRayl.", "The three waves' speeds in km/s are 6.72, 3.17 and 3.17 along a. Over all directions they range from 3.17 to 6.72.", "Debye temperature: 487 K, from a mean speed of 3.84 km/s, which is over the single crystal's directions and weights the slowest waves most.", "Cahill's model gives 1.13 W/(m K) at 300 K for the conductivity that its lattice would have as a glass, which is roughly the least that it could have.", "In LDA it is a metal, whose electrons carry and scatter heat, so Slack's estimate is left out."]}, "run_times": {"this_calculation": ["LDA relaxation in a fixed cell for the elastic constants, 2 runs (8 atoms, 15×15×15 k-mesh): 25 s (3 steps) and 37 s (4 steps) on 16 vCPUs (AMD EPYC)."]}}